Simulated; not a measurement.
{"title": "F• breaking the Ge–Ge dimer bond of (*Ge)₂(*GeH)GeF, on Ge(100)-(2×1), with one H on each dimer atom", "sort": "a radical's attack on a dimer bond", "process": "chemical etching, by neutral molecules or atoms in a vacuum, with no ions, light or solvent", "equation": "(*Ge)₂(*GeH)GeF + F(g) → (*Ge)₂GeF₂ + *GeH•", "notation": "A star marks an atom that is bound to the rest of the solid, a dot a dangling bond, and (g) one molecule or atom in the gas.", "surface": "Ge(100)-(2×1), with one H on each dimer atom. On the reacting Ge atom, F took the place of H.", "molecules": ["F, fluorine atom"], "series": [{"series": "A radical breaks one of a surface atom's bonds (the etchant: F; the surface: Ge(100)-(2×1), with one H on each dimer atom; the site: 1; the atom's end groups: F; the atom's bonds to the solid: 3; the atom that the radical attacks: the reacting one; the kind of bond: one to the solid)", "what_changes": "the bond", "here": "to *GeH (a dimer bond)"}, {"series": "A radical breaks one of a surface atom's bonds (the etchant: F; the atom's end groups: F; the atom's bonds to the solid: 3; the atom that the radical attacks: the reacting one; the kind of bond: one to the solid)", "what_changes": "the surface and its site, and where an atom has unlike bonds the one that breaks", "here": "Ge(100)-(2×1), with one H on each dimer atom; site 1; (*Ge)₂(*GeH)GeF; bond to *GeH (a dimer bond)"}, {"series": "A radical breaks one of a surface atom's bonds (the etchant: F; the surface: Ge(100)-(2×1), with one H on each dimer atom; the site: 1; the atom's end groups at first: F; the atom that the radical attacks: the reacting one; the kind of bond: one to the solid; the earlier steps' gas: HF)", "what_changes": "the number of earlier steps on that atom, and where an atom has unlike bonds the one that breaks", "here": "0, (*Ge)₂(*GeH)GeF, bond to *GeH (a dimer bond)"}, {"series": "A radical breaks one of a surface atom's bonds (the etchant: X; the surface: Ge(100)-(2×1), with one H on each dimer atom; the site: 1; the bond: to *GeH (a dimer bond); the atom's end groups: X; the atom's bonds to the solid: 3; the atom that the radical attacks: the reacting one)", "what_changes": "the halogen X", "here": "F"}], "method": {"slab": "The slab was cut from the bulk crystal, with 7 atomic layers and an H-capped back. The lowest 2 layers and their H are held. For this record DFT relaxed all but the 32 held atoms of the slab's 80 (Ge₅₆H₂₃F), in a periodic cell of 11.31 by 11.31 Å at 90° (1.28 nm²) that is 25 Å high.", "dft": "Plane-wave PAW DFT in our DFT code, with a cutoff of 570 eV (around which the plane waves fade out), a 2×2 mesh of k-points shifted from Γ by 0.5 and 0.5 of a step, Gaussian smearing of 0.01 eV and a dipole correction. Each gas is one molecule in a box, at the same cutoff. Structures were converged on r²SCAN+rVV10's own forces, to 0.03 eV/Å unless a doubt says otherwise, by our optimiser, in which a learned potential only chooses the next point. Each energy is then a single point with a search for lower electronic states, magnetic ones included. The values in HSE06-D3(BJ), rev-vdW-DF2 and RPBE are such single points on r²SCAN+rVV10's structures, and not those methods' own minima or saddles. RPBE has no dispersion term, so can put a state that dispersion binds, as it does a large adsorbed molecule, far too high. VASP 6.6.1 repeated r²SCAN+rVV10's single points, with its own PAW datasets and a cutoff of 600 eV.", "search": "Paths were searched with the potential PET-MAD (PET-MAD-S 1.6, learned from r²SCAN without spin), with D3(BJ) added. From 1 choice of reacting atoms it relaxed 96 poses with the bonds half made, tried to climb from 4 of them to saddles, and drove the bonds from 26 other starts, and found 9 paths, repeats included. The lowest paths, if any, were then tried in DFT. Each saddle has a negative curvature in DFT, and was followed down on both sides. A lower path, or another reaction altogether, may exist. Beside those counts, a second search from 23 new starts, with another learned potential, offered DFT two further paths. Paths that begin after some other reaction were refused. The lowest product was also sought by a second search, from new starts. Products with no other broken bond were also sought from every side of the bond. DFT's best path from those searches began with the radical already bound, with its top at -2.97 eV from the reactants apart in r²SCAN+rVV10. In a further try DFT led the etchant to the bond along 5 open lines, which PET-MAD had helped to choose. On a line, one of the etchant's atoms was held near points 0.2 Å apart while the rest relaxed roughly, and was then let go. Saddles were sought freely from the humps of any line that ended as asked. Of 5 starts, 2 gave the step's new bonds with no other change, and 3 took the etchant to another atom or bond. The path that is given came from that try.", "clusters": "A value “on a cluster” is the slab's in HSE06-D3(BJ), plus the named method's less HSE06-D3(BJ)'s on H13F2Ge9, which is cut from each structure around the reacting atoms, with H on its 12 cut bonds. A gas is its own cluster. Those runs are our DFT code's, all-electron and scalar-relativistic, with the functionals in x2c-TZVPPall with added diffuse functions, and with no counterpoise correction. Whatever the cluster leaves out, such as most of a molecule's binding by dispersion, stays the hybrid's. As a test of the cut, the change from r²SCAN+rVV10 to HSE06-D3(BJ) in the reaction energy differs by 0.03 eV between cluster and slab, or 1% of that value.", "zero_point_terms": "They are harmonic, from the vibrations of 9 atoms at and around the reacting bonds, with all the others held.", "warnings": "The optimiser's points go through the program's interface for dynamics, which can warn of a trajectory's energy whenever the search jumps to an unrelated structure. A real change of electronic state at a given structure shows against its single point, and is then listed as a doubt."}, "known_errors": ["For five abstractions of H from silanes and germane by H or Br atoms in the gas, whose measured activation energies are 0.03 to 0.22 eV, r²SCAN+rVV10 and HSE06-D3(BJ) gave no barrier, and CCSD(T) on r²SCAN+rVV10's paths was 67% too low, so all missed our mark. The highest step of one atom's removal didn't predict the measured activation energies of eight whole etches of Si and SiO₂, and missed our mark. Three of those, all by halogens or their atoms, had a stage for which no path to a stable product was found, and the other five were off by 0.8 eV on average (about 80%).", "In a random 44 steps with a whole barrier, a harder search from another seed moved that by a mean 0.04 eV (3%), and lowered no highest saddle by over 0.05 eV, but in two it found only a barrier 0.3 or 0.5 eV (5 or 48%) higher. Of eight with a partial or stray path, it lowered one by 1.05 eV (75% of those barriers' mean). Of 11 with no barrier, it gave a saddle in one. ", "Energies are electronic ones, extrapolated to no smearing, with no zero-point, thermal or entropy terms and no spin–orbit coupling. They hold for this slab and coverage, and the slab's size wasn't varied for this case.", "A radical's barrier depends on the side from which it comes, and even a harder search can miss the best side. "], "doubts": ["Semilocal DFT spreads an unpaired electron too widely, which usually lowers a radical's barriers, and can remove them.", "Some of these results are doubtful; see the notes after them."], "reacting_bonds": {"mechanism_searched": "The radical binds to the reacting Ge atom, and the bond parts. An attack on the bond's other atom is another step.", "site_and_mechanism": "directly", "bonds_to_form": ["Ge49–F81"], "bonds_to_break": ["Ge49–Ge52"]}, "outcome": "One saddle was found on the path. The etchant is already bound at the path's start. DFT had led it there from the gas along one line, which rose by no more than 0.06 eV. A free etchant may well be drawn to another atom first.", "values": [{"quantity": "barrier", "definition": "The energy of the saddle less that of the path's start.", "eV": {"r²SCAN+rVV10": 0.22, "HSE06-D3(BJ)": 0.23, "rev-vdW-DF2": 0.2, "RPBE": 0.2, "ωB97M-V on a cluster": null, "r²SCAN+rVV10 in VASP": 0.22}, "agreement": "The slab's 3 methods with dispersion span 0.03 eV, or 14% of r²SCAN+rVV10's value.", "zero_point_term_to_add_eV": {"r²SCAN+rVV10": -0.01}}, {"quantity": "saddle's energy from the gas", "definition": "The energy of the saddle less that of the reactants apart. It's negative where the saddle lies below the gas's level.", "eV": {"r²SCAN+rVV10": -2.98, "HSE06-D3(BJ)": -2.54, "rev-vdW-DF2": -3.37, "RPBE": -2.91, "ωB97M-V on a cluster": null, "r²SCAN+rVV10 in VASP": -2.96}, "agreement": "The slab's 3 methods with dispersion agree on the sign, and span 0.83 eV, or 28% of r²SCAN+rVV10's value. RPBE, without dispersion, has the same sign as r²SCAN+rVV10.", "zero_point_term_to_add_eV": {"r²SCAN+rVV10": 0.03}}, {"quantity": "reverse barrier, for a part of the step", "definition": "The energy of the saddle less that of the path's end.", "eV": {"r²SCAN+rVV10": 0.43, "HSE06-D3(BJ)": 0.64, "rev-vdW-DF2": 0.17, "RPBE": 0.17, "ωB97M-V on a cluster": null, "r²SCAN+rVV10 in VASP": 0.41}, "agreement": "The slab's 3 methods with dispersion span 0.47 eV, or 109% of r²SCAN+rVV10's value.", "zero_point_term_to_add_eV": {"r²SCAN+rVV10": 0.0}}, {"quantity": "reaction energy", "definition": "The energy of the path's end less that of the reactants apart. It's negative where the step releases energy. The product is the minimum in which this path ends, and may not be the lowest.", "eV": {"r²SCAN+rVV10": -3.4, "HSE06-D3(BJ)": -3.18, "rev-vdW-DF2": -3.54, "RPBE": -3.08, "ωB97M-V on a cluster": -3.34, "r²SCAN+rVV10 in VASP": -3.37}, "agreement": "The slab's 3 methods with dispersion agree on the sign, and span 0.36 eV, or 11% of r²SCAN+rVV10's value. RPBE, without dispersion, has the same sign as r²SCAN+rVV10.", "zero_point_term_to_add_eV": {"r²SCAN+rVV10": 0.03}}], "notes": ["A separate search over sites and conformers found no product of this equation alone that lies more than 0.05 eV below this path's.", "In HSE06-D3(BJ) the atoms' moments differ much from r²SCAN+rVV10's in the saddle.", "ωB97M-V on a cluster gave no energy for the path's start and the saddle. A closed shell or a doublet on the cluster can't stand for the slab's spin."], "states": {"about": "All of these are r²SCAN+rVV10's, unless a key names another method. An atom's number is its place in the cell, and a bonded neighbour is any atom within about 1.3 times the sum of the covalent radii, which at a saddle can be a mere contact. Energies count from the surface before the step, with any arriving gas far away. An imaginary wavenumber is from DFT's curvature along a direction that the optimiser's model gave, so its size is a lower limit. Stiff vibrations are the harmonic ones above 1300 cm⁻¹, of the atoms around the reacting bonds alone. Bader's charges are left out where their basins were doubtful, and on a slab with covalent bonds between like atoms, where their signs can mislead. Löwdin's are on another scale, and are too positive by the electrons that their orbitals miss, as their mean shows. Atoms' moments are Hirshfeld's. A slab's gap and edges are those of the whole thin slab at its k-points, surface states and underside included, so they aren't the material's own. Those points omit Γ, so they can overstate even the slab's gap, and serve only to compare states. The dipole is the whole cell's, and is positive where its positive end is on top.", "in_order": [{"state": "the surface before the step", "is": "a minimum", "lengths_Å": {"Ge49–Ge52": 2.5}, "stiff_vibrations_per_cm": [2064], "bonded_neighbours_Å": {"Ge49": "F80 1.76, Ge41 2.45, Ge42 2.45, Ge52 2.50", "Ge52": "H75 1.54, Ge44 2.44, Ge45 2.44, Ge49 2.50"}, "loewdin_charges_e": {"Ge49": 0.59, "Ge52": 0.07, "mean of all atoms": 0.03}, "gap_eV": {"r²SCAN+rVV10": 1.4, "HSE06-D3(BJ)": 1.79}, "band_edges_from_the_vacuum_eV": {"r²SCAN+rVV10": {"highest_filled": -5.22, "lowest_empty": -3.82}, "HSE06-D3(BJ)": {"highest_filled": -5.41, "lowest_empty": -3.62}}, "dipole_e_Å": -0.22}, {"state": "the arriving gas", "is": "an atom of F", "bonded_neighbours_Å": {"F81": "none"}, "loewdin_charges_e": {"F81": 0.0, "mean of all atoms": 0.0}, "moments_muB": {"molecule": 1.0, "F81": 1.0}}, {"state": "the path's start", "is": "a minimum", "energy_eV": -3.2, "lengths_Å": {"Ge49–F81": 1.8, "Ge49–Ge52": 2.49}, "stiff_vibrations_per_cm": [2071], "bonded_neighbours_Å": {"Ge49": "F80 1.75, F81 1.80, Ge52 2.49, Ge41 2.53, Ge42 2.88", "Ge52": "H75 1.53, Ge45 2.43, Ge44 2.45, Ge49 2.49", "F81": "Ge49 1.80"}, "loewdin_charges_e": {"Ge49": 0.94, "Ge52": 0.08, "F81": -0.51, "mean of all atoms": 0.03}, "gap_eV": {"r²SCAN+rVV10": 0.0, "HSE06-D3(BJ)": 0.0}, "dipole_e_Å": -0.44}, {"state": "the saddle", "is": "a saddle", "energy_eV": -2.98, "lengths_Å": {"Ge49–F81": 1.77, "Ge49–Ge52": 2.73}, "angles_deg": {"Ge52–Ge49–F81": 81}, "imaginary_wavenumber_per_cm": 44, "stiff_vibrations_per_cm": [2032], "bonded_neighbours_Å": {"Ge49": "F81 1.77, F80 1.81, Ge41 2.45, Ge42 2.59, Ge52 2.73", "Ge52": "H75 1.54, Ge45 2.45, Ge44 2.47, Ge49 2.73", "F81": "Ge49 1.77"}, "loewdin_charges_e": {"Ge49": 0.93, "Ge52": 0.05, "F81": -0.49, "mean of all atoms": 0.03}, "gap_eV": {"r²SCAN+rVV10": 0.0, "HSE06-D3(BJ)": 0.22}, "dipole_e_Å": -0.46}, {"state": "the path's end", "is": "a minimum", "energy_eV": -3.4, "lengths_Å": {"Ge49–F81": 1.75, "Ge49–Ge52": 3.94}, "stiff_vibrations_per_cm": [2000], "bonded_neighbours_Å": {"Ge49": "F81 1.75, F80 1.76, Ge42 2.44, Ge41 2.44", "Ge52": "H75 1.55, Ge44 2.43, Ge45 2.43", "F81": "Ge49 1.75"}, "loewdin_charges_e": {"Ge49": 1.04, "Ge52": 0.1, "F81": -0.48, "mean of all atoms": 0.03}, "moments_muB": {"cell": 1.0, "Ge52": 0.57}, "gap_eV": {"r²SCAN+rVV10": 0.97, "HSE06-D3(BJ)": 1.34}, "dipole_e_Å": -0.27}]}, "structures": {"about": "Positions in Å of the reacting groups and the atoms that hold them, with the vacuum along +z. The minima and saddles are r²SCAN+rVV10's. The slab is periodic in its plane, so two bonded atoms may be printed a cell apart.", "the path's start": "Ge41 4.30 4.19 14.03; Ge42 7.10 6.93 14.04; Ge44 7.00 1.49 14.04; Ge45 9.86 4.33 13.98; Ge49 6.16 4.73 15.65; Ge52 8.14 3.26 15.31; H75 8.60 2.79 16.69; F80 6.15 6.02 16.84; F81 5.50 3.52 16.81", "the saddle": "Ge41 4.27 4.15 13.97; Ge42 7.20 6.99 14.00; Ge44 7.00 1.55 14.07; Ge45 9.82 4.30 14.04; Ge49 5.88 5.27 15.42; Ge52 7.92 3.46 15.34; H75 8.42 2.97 16.72; F80 4.97 6.75 15.92; F81 5.70 4.60 17.04", "the path's end": "Ge41 4.24 4.13 13.98; Ge42 7.19 7.08 13.98; Ge44 7.01 1.46 14.01; Ge45 9.85 4.31 14.01; Ge49 5.60 5.71 15.23; Ge52 8.39 2.93 15.38; H75 9.25 2.07 16.34; F80 4.44 6.88 15.86; F81 6.23 5.08 16.74"}, "notes_on_the_results": {"doubts": ["One of the potential's lowest adsorbed complexes reacted as DFT relaxed it, by this step or another, so there may be a way with no barrier.", "In the path's start and the saddle the total moment doesn't fit the number of electrons, since levels are partly filled over the k-points. That is no true spin state of one reacting site."]}, "run_times": ["r²SCAN+rVV10 relaxation in our DFT code, with the learned potential PET-MAD choosing the steps, 8 runs (80 to 81 atoms): 89 to 3,694 s each on 16 vCPUs (AMD EPYC, Intel Xeon).", "r²SCAN+rVV10 single point in our DFT code, with a search for lower electronic states, 14 runs (80 to 81 atoms): 145 to 873 s each on 16 vCPUs (AMD EPYC, AMD EPYC 9755, Intel Xeon, Intel Xeon 6975P-C).", "search for the step's paths with the learned potential PET-MAD and D3(BJ) (81 atoms): 2,504 s on 16 vCPUs (AMD EPYC).", "starts for a second search with the learned potential PET-MAD and D3(BJ) (81 atoms): 85 s on 8 vCPUs (Intel Xeon).", "searches for saddles and their ends with a learned potential, and not DFT (81 atoms): 72 s on one shared H100.", "single points on a second search's paths with the learned potential PET-MAD and D3(BJ) (81 atoms): 55 s on 4 vCPUs (AMD EPYC).", "r²SCAN+rVV10 relaxation of a molecule in our DFT code, with the learned potential PET-MAD choosing the steps (1 atoms): 19 s on 8 vCPUs (AMD EPYC).", "r²SCAN+rVV10 single point of a molecule in our DFT code, with a search for lower electronic states (1 atoms): 22 s on 8 vCPUs (AMD EPYC).", "r²SCAN+rVV10 search for saddles and their ends in our DFT code, with the learned potential PET-MAD choosing the steps, 2 runs (81 atoms): 2,518 to 6,732 s each on 16 vCPUs (AMD EPYC, Intel Xeon).", "search for the lowest product with the learned potential PET-MAD and D3(BJ) (81 atoms): 132 s on 16 vCPUs (Intel Xeon).", "first guesses at the step's saddles with the learned potential PET-MAD and D3(BJ) (81 atoms): 122 s on 16 vCPUs (AMD EPYC).", "relaxations with a learned potential, and not DFT (81 atoms): 43 s on one shared H100.", "checks of the proposed structures with the learned potential PET-MAD and D3(BJ) (81 atoms): 11 s on 8 vCPUs (AMD EPYC).", "rev-vdW-DF2 single point of a molecule in our DFT code, with a search for lower electronic states (1 atoms): 17 s on 8 vCPUs (AMD EPYC).", "RPBE single point of a molecule in our DFT code, with a search for lower electronic states (1 atoms): 8 s on 8 vCPUs (AMD EPYC).", "HSE06-D3(BJ) single point of a molecule in our DFT code, with a search for lower electronic states (1 atoms): 10 s on 8 vCPUs (AMD EPYC).", "rev-vdW-DF2 single point in our DFT code, with a search for lower electronic states (80 atoms): 87 s on 16 vCPUs (Intel Xeon).", "RPBE single point in our DFT code, with a search for lower electronic states (80 atoms): 108 s on 16 vCPUs (Intel Xeon).", "HSE06-D3(BJ) single point in our DFT code, with a search for lower electronic states (80 atoms): 24 s on one H100.", "rev-vdW-DF2 single points on 3 structures in our DFT code, with a search for lower electronic states, 2 runs (81 atoms): 589 to 1,122 s each on 16 vCPUs (Intel Xeon).", "RPBE single points on 3 structures in our DFT code, with a search for lower electronic states, 2 runs (81 atoms): 314 to 416 s each on 16 vCPUs (AMD EPYC, Intel Xeon).", "HSE06-D3(BJ) single points on 3 structures in our DFT code, with a search for lower electronic states, 2 runs (81 atoms): 90 to 113 s each on one H100.", "r²SCAN+rVV10 force constants by finite differences in our DFT code, 7 runs (80 to 81 atoms): 1,127 to 3,718 s each on 16 vCPUs (AMD EPYC, Intel Xeon).", "r²SCAN+rVV10 force constants by finite differences in our DFT code (1 atoms): 24 s on 8 vCPUs (AMD EPYC).", "search for open lines to the bond with the learned potential PET-MAD and D3(BJ) (81 atoms): 495 s on 16 vCPUs (AMD EPYC).", "r²SCAN+rVV10 search for a direct attack in our DFT code, with the learned potential PET-MAD choosing the steps, 5 runs (81 atoms): 1,680 to 7,190 s each on 16 vCPUs (AMD EPYC, Intel Xeon).", "search for an intact product with the learned potential PET-MAD and D3(BJ) (81 atoms): 125 s on 16 vCPUs (Intel Xeon).", "single points of a molecule or a capped cluster in HSE06-D3(BJ), ωB97M-V, r²SCAN+rVV10, in a triple-zeta basis, in our DFT code, 2 runs (23 to 24 atoms): 35 to 52 s each on 16 vCPUs (AMD EPYC 9755, Intel Xeon 6975P-C).", "single points of a molecule or a capped cluster in HSE06-D3(BJ), ωB97M-V, r²SCAN+rVV10, in a triple-zeta basis, in our DFT code (1 atoms): 3 s on 8 vCPUs (AMD EPYC)."]}